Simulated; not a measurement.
{"formula": "Nd3Ni2Sn7", "space_group": "Cmmm", "property": "surface energy and work function", "of": {"face": "(0 1 0)", "termination": "half a plane of NdSn, with 2 Sn at 2.48 Å beneath it as cut"}, "method": {"name": "r²SCAN on a slab", "program": "our DFT code", "known_error": "In our r²SCAN tests, work functions were 0.2 eV too low on average and up to 0.7 (37 faces of 16 crystals), and five elements' mean surface energies within 21% of measurement; compounds' are untested."}, "notes": ["The slab has no spin, so any moment that Ni would take up at the face is left out.", "The surface stress is rough: in our test on one face of a metal, it went from 0.8 to 1.9 N/m with the mesh and the thickness.", "The cut leaves half of one plane on each side, and a face that ends in a whole plane can have very different values.", "The cut breaks 28.6 Nd–Sn (3.24 to 3.38 Å), 19.1 Sn–Sn (3.37 Å) and 4.8 Nd–Ni (3.52 Å) bonds per nm², for the two new faces together.", "The slab is bare and stoichiometric. A learned potential (PET-OMat) chose its cut and starting positions, from which r²SCAN relaxed it. A reconstruction may have been missed, and no other thickness was tried.", "The values leave out spin–orbit coupling.", "The remaining notes are on the crystal's structure and ground state.", "Nd is calculated as trivalent, with its 4f electrons held in the core, so their moment and levels are left out. Its PAW file is pslibrary's, regenerated with an added f projector that was set by agreement with VASP.", "The ground state's values with spin–orbit coupling are our DFT code's without it, plus the changes that VASP finds in r²SCAN, since our DFT code can't add it with our PAW files that hold 4f electrons in the core."], "structure": {"cell": {"a": 4.591, "b": 27.448, "c": 4.571}, "sites": [["Nd", "2a", 0, 0, 0], ["Nd", "4j", 0, 0.3148, 0.5], ["Ni", "4i", 0, 0.1283, 0], ["Sn", "2c", 0.5, 0, 0.5], ["Sn", "4i", 0, 0.2184, 0], ["Sn", "4i", 0, 0.4096, 0], ["Sn", "4j", 0, 0.0901, 0.5]], "relaxed_in": "r²SCAN", "starting_structure": "a calculated one from the Materials Project", "slab": {"atoms": 24, "thickness_A": 13.7, "surface_cell": {"a": 6.48, "b": 6.48, "gamma": 89.7}}}, "values": {"surface_energy_J_per_m2": 0.97, "work_function_eV": 2.7, "tensile_surface_stress_averaged_over_directions_N_per_m": 1.4, "outer_atoms_move_out_from_slab_middle_A": {"Sn": -0.3, "Nd": -0.34}}, "ground_state": {"method": "r²SCAN", "program": "our DFT code", "energy_above_hull_meV_per_atom": 21, "magnetic_order_without_4f_moments": "none"}, "notes_on_the_results": {"notes": ["Another cut of this face gives 0.96 J/m², as the mean of its two sides."]}, "run_times": {"this_property": ["The learned potential PET-OMat, first guess at the structure, which DFT may not use (12 atoms): 8 s on 4 vCPUs (AMD EPYC).", "The learned potential PET-OMat, screening and relaxations of candidate slabs, 4 runs: from 29 s (at most 112 atoms, 1 face) to 4.6 min (at most 112 atoms, 15 faces) on 16 vCPUs (AMD EPYC), summing to 6.8 min.", "Our DFT code, r²SCAN relaxation in a fixed cell, 4 runs (cell with vacuum): from 30 s (12 atoms, 64 k-points, 6 steps) to 1.8 min (48 atoms, 18 k-points, 8 steps) on 16 vCPUs (AMD EPYC), summing to 4.5 min.", "Our DFT code, r²SCAN single point, 8 runs: from 14 s (12 atoms, 144 k-points, cell with vacuum) to 2.0 min (48 atoms, 36 k-points, cell with vacuum) on 16 vCPUs (AMD EPYC), summing to 7.9 min.", "Together these used 5.1 vCPU-hours.", "These runs were for 4 cuts of its faces together."]}}